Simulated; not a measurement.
{"material": "Yb on ZnTe(110)", "family": "semiconductors under one contact", "design": {"semiconductor": "ZnTe", "face": "(110)", "contact": "Yb"}, "name": "Yb on ZnTe(110)", "semiconductor": "ZnTe", "semiconductor_face": "(110)", "contact": "Yb", "contact_structure": "fcc", "contact_space_group": "Fm-3m", "spin": "none, so any magnetic order is left out", "terminating_element": null, "segregated_element": null, "method": "Periodic cells of alternating semiconductor and contact, each with two interfaces and its own orientation of the contact, which takes the strain. The learned potential PET-MAD chose each cell's endings and arrangement. Our DFT code then relaxed all but the semiconductor's middle in r²SCAN (PAW, 480 eV). A barrier joins r²SCAN's Fermi level to the bulk's HSE06 band edges through the electrostatic potential in that middle, with spin–orbit coupling in the valence edge. It and the interface energy are means of the cell's two interfaces. The interface energy is against the bulk semiconductor and the strained contact, whose strain energy is r²SCAN's, at the chemical potentials given, which are in the middle of any range that is left free, and against the pure element for any added atoms. What any stress in that crystal adds to their difference is taken out. The comparison with measurements doesn't test that strain energy. The interface energy with no reservoir has each cell at the potentials that favour it least, of those that the two crystals allow. A relaxation has settled once its forces are under 0.12 eV/Å and the next step promises under 0.03 eV, or once they are under 0.35 eV/Å and two steps have gained under 0.03 eV.", "check_against_measurements": {"summary": "The calculated electron barriers were compared with 84 published values, for cleanly laid metals and a few silicides on 16 semiconductors, and their difference between two semiconductors under one contact was 0.42 eV off (root mean square), or 0.38 eV without two partly finished cases. Diamond, SiC, GaN and ZnO were then set aside, as their barriers had been 0.6 to 1.2 eV off in separate checks of changing the contact, and on the other eleven it was 0.30 eV off, against 0.58 eV for predicting none, with barriers that were 0.16 eV too low on average, and nearly 0.4 eV on ZnS, ZnTe and CdTe. The difference between two contacts on one III–V crystal was worse than predicting none, and so was that between two nitrides or other such compounds on Si or Ge. On Ge, counting a later comparison, six of the seven contacts that were calculated under 0.35 eV measure 0.49 to 0.60. The ordered alloys, InAs, GaSb, AlSb, AlP, BP, BAs, BeTe, CdSe, the polar faces of CdS, compound contacts on any of these but Si and Ge, hole barriers, interface energies and the effect of changing the face are unchecked.", "properties": {"electron barrier": {"bar": "missed, with an error in a change of 0.42 eV, against a bar of 0.40 and 1.50 for predicting no change, once two partly finished cases are counted", "least_change_taken_as_resolved": "0.45 eV"}}, "failed": {"a barrier's change between two contacts on one III–V crystal": "an error in a change of 0.22 eV, against a bar of 0.40 and 0.17 for predicting no change", "a barrier's change between two nitrides or other such compounds on Si or Ge": "an error in a change of 0.36 eV, against a bar of 0.40 and 0.26 for predicting no change"}}, "notes": ["every interface is clean and at 0 K; the search lets the outer 3 to 4 Å of each crystal mix, which for a reactive metal can take up most or all of the contact, as that may be only 11 Å thick", "the search is short and can miss the lowest arrangement, and the barriers have no image lowering or band bending", "the k-mesh is shifted to leave out the zone's centre, so states at a band's very edge aren't sampled; a negative barrier means that the Fermi level lies in the band, and its size is rough", "VASP supplied the band edges' small steps from the k-mesh to the true extrema, and the spin–orbit shift"], "caution": "Some of these results are doubtful; see the notes after them.", "electron_barrier_eV": 0.43, "hole_barrier_eV": 1.53, "hse06_band_gap_eV": 1.96, "interface_energy_J_per_m2": -3.5, "interface_energy_with_no_reservoir_J_per_m2": -2.99, "values_are": "means over the cells", "cells_without_a_result": 0, "barrier_standard_error_eV": 0.14, "barrier_standard_error_is": "from the 0.14 eV by which such a contact's cells usually scatter", "chemical_potentials_against_the_elements_eV": {"Zn": -0.57, "Te": -0.57, "Yb": 0.0}, "cells": [{"contact_face": "(110)", "contact_strains_percent": [-4.0, -4.0], "area_angstrom2": 52.9, "formula": "Te29Yb21Zn23", "electron_barrier_eV": 0.43, "hole_barrier_eV": 1.53, "interface_energy_J_per_m2": -3.5, "depth_of_the_deepest_atom_whose_bonding_differs_from_the_bulks_angstrom": 4.4, "k_mesh": [4, 4, 1], "largest_force_eV_per_angstrom": 0.056, "relaxation_settled": true, "thickest_mixed_layer_angstrom": 7.7, "contact_atoms": 21, "contact_atoms_over_3.6_angstrom_from_the_semiconductors": 1, "structure_from_the_learned_potential": {"lattice_angstrom": [[0.0, 6.115, 0.0], [-8.647, 0.0, 0.0], [-4.531, 1.041, 43.859]], "species": ["Zn", "Yb", "Zn", "Te", "Yb", "Te", "Yb", "Te", "Yb", "Yb", "Te", "Yb", "Te", "Te", "Zn", "Te", "Zn", "Te", "Zn", "Te", "Te", "Zn", "Zn", "Te", "Te", "Zn", "Zn", "Te", "Te", "Zn", "Zn", "Te", "Te", "Zn", "Zn", "Te", "Te", "Zn", "Zn", "Te", "Te", "Zn", "Zn", "Te", "Te", "Zn", "Zn", "Zn", "Zn", "Te", "Te", "Te", "Te", "Yb", "Yb", "Yb", "Yb", "Te", "Zn", "Yb", "Zn", "Te", "Yb", "Te", "Yb", "Yb", "Yb", "Yb", "Yb", "Yb", "Yb", "Yb", "Yb"], "cartesian_positions_angstrom": [[1.984, 1.965, -17.543], [-2.068, 4.968, -16.725], [-0.433, 1.706, -18.262], [0.165, 4.977, -14.559], [-8.646, 1.92, -14.985], [-4.382, 5.015, -14.591], [-4.534, 1.961, -14.69], [-2.12, 1.899, -12.647], [-2.119, 4.953, -12.267], [-6.487, 5.059, -12.108], [-6.592, 1.98, -12.181], [-3.998, 1.865, -10.183], [-4.302, 4.894, -9.869], [-0.091, 4.815, -9.85], [-7.257, 2.788, -9.689], [-6.44, 1.514, -7.59], [-8.69, 6.103, -7.552], [-2.103, 1.64, -7.624], [-4.133, 6.109, -7.466], [-4.324, 4.586, -5.405], [0.0, 4.586, -5.405], [-2.162, 3.057, -5.405], [-6.486, 3.057, -5.405], [-2.162, 1.529, -3.243], [-6.486, 1.529, -3.243], [0.0, 0.0, -3.243], [-4.324, 0.0, -3.243], [0.0, 4.586, -1.081], [-4.324, 4.586, -1.081], [-6.486, 3.057, -1.081], [-2.162, 3.057, -1.081], [-6.486, 1.529, 1.081], [-2.162, 1.529, 1.081], [-4.324, 0.0, 1.081], [0.0, 0.0, 1.081], [-4.324, 4.586, 3.243], [0.0, 4.586, 3.243], [-2.162, 3.057, 3.243], [-6.486, 3.057, 3.243], [-2.162, 1.529, 5.405], [-6.486, 1.529, 5.405], [0.0, 0.0, 5.405], [-4.324, 0.0, 5.405], [0.007, 4.532, 7.511], [-4.324, 4.559, 7.549], [-6.469, 3.026, 7.583], [-2.171, 3.037, 7.576], [-8.591, 6.137, 9.523], [-4.329, 6.083, 9.643], [-2.156, 1.565, 9.781], [-6.444, 1.609, 9.828], [-8.753, 4.872, 11.878], [-4.461, 4.887, 12.086], [0.036, 1.843, 12.28], [-4.099, 1.853, 12.459], [-2.178, 5.012, 14.247], [-6.752, 4.837, 14.261], [-6.45, 1.782, 14.822], [-1.676, 2.024, 14.852], [-3.965, 1.48, 16.781], [-0.414, 3.553, 16.404], [-3.496, 4.552, 17.333], [-0.147, 0.522, 17.087], [-6.334, 1.024, 19.191], [-1.26, 3.102, 19.605], [-6.504, 4.041, 18.191], [-3.614, -0.138, 20.469], [-0.286, 5.92, 22.706], [-6.349, 2.829, 21.925], [-2.7, 2.844, 23.223], [0.543, 2.917, 25.291], [-5.002, 5.844, 23.967], [-2.248, -0.059, 26.726]]}, "structure_relaxed_in_r2scan": {"lattice_angstrom": [[0.0, 6.115, 0.0], [-8.647, 0.0, 0.0], [-4.589, 1.219, 42.31]], "species": ["Zn", "Yb", "Zn", "Te", "Yb", "Te", "Yb", "Te", "Yb", "Yb", "Te", "Yb", "Te", "Te", "Zn", "Te", "Zn", "Te", "Zn", "Te", "Te", "Zn", "Zn", "Te", "Te", "Zn", "Zn", "Te", "Te", "Zn", "Zn", "Te", "Te", "Zn", "Zn", "Te", "Te", "Zn", "Zn", "Te", "Te", "Zn", "Zn", "Te", "Te", "Zn", "Zn", "Zn", "Zn", "Te", "Te", "Te", "Te", "Yb", "Yb", "Yb", "Yb", "Te", "Zn", "Yb", "Zn", "Te", "Yb", "Te", "Yb", "Yb", "Yb", "Yb", "Yb", "Yb", "Yb", "Yb", "Yb"], "cartesian_positions_angstrom": [[2.108, 2.161, -16.958], [-2.241, 5.376, -16.519], [-0.46, 1.461, -17.83], [0.062, 4.949, -14.47], [-8.633, 1.906, -14.673], [-4.356, 4.927, -14.3], [-4.462, 1.886, -14.437], [-2.104, 1.814, -12.373], [-2.109, 4.867, -12.195], [-6.563, 5.006, -12.108], [-6.554, 1.921, -12.118], [-4.104, 1.76, -10.114], [-4.334, 4.794, -9.878], [-0.105, 4.784, -9.838], [-6.883, 3.086, -9.632], [-6.456, 1.519, -7.572], [-8.711, 6.126, -7.601], [-2.144, 1.636, -7.639], [-4.178, 6.098, -7.492], [-4.324, 4.586, -5.405], [0.0, 4.586, -5.405], [-2.162, 3.057, -5.405], [-6.486, 3.057, -5.405], [-2.162, 1.529, -3.243], [-6.486, 1.529, -3.243], [0.0, 0.0, -3.243], [-4.324, 0.0, -3.243], [0.0, 4.586, -1.081], [-4.324, 4.586, -1.081], [-6.486, 3.057, -1.081], [-2.162, 3.057, -1.081], [-6.486, 1.529, 1.081], [-2.162, 1.529, 1.081], [-4.324, 0.0, 1.081], [0.0, 0.0, 1.081], [-4.324, 4.586, 3.243], [0.0, 4.586, 3.243], [-2.162, 3.057, 3.243], [-6.486, 3.057, 3.243], [-2.162, 1.529, 5.405], [-6.486, 1.529, 5.405], [0.0, 0.0, 5.405], [-4.324, 0.0, 5.405], [0.02, 4.542, 7.56], [-4.313, 4.55, 7.578], [-6.467, 3.001, 7.644], [-2.151, 3.013, 7.638], [-8.577, 6.021, 9.706], [-4.324, 6.028, 9.734], [-2.133, 1.52, 9.84], [-6.445, 1.576, 9.887], [-8.644, 4.815, 12.076], [-4.368, 4.816, 12.144], [-0.0, 1.785, 12.308], [-4.13, 1.787, 12.398], [-2.172, 5.035, 14.287], [-6.553, 4.754, 14.414], [-6.452, 1.697, 14.544], [-1.781, 2.047, 14.757], [-4.091, 1.66, 16.567], [-0.303, 3.746, 16.257], [-4.132, 4.701, 16.792], [-0.085, 0.749, 16.777], [-6.406, 1.302, 18.805], [-1.553, 3.217, 19.012], [-6.74, 4.353, 18.507], [-3.597, 0.031, 19.807], [-0.295, 5.931, 21.795], [-6.18, 2.574, 21.61], [-2.633, 2.774, 22.471], [0.448, 3.4, 24.329], [-4.774, 5.56, 23.169], [-2.196, 0.341, 25.577]]}}], "notes_on_the_results": {"notes": ["in cell 1 the two interfaces together are rich in the semiconductor's anions, as the search could choose among a face's endings and add atoms; a real contact with fewer to draw on could have another barrier", "Yb's 4f shell is in the valence; the metal's lattice, and so the strain energy that the interface energy rests on, depends on how that shell is treated", "a thin film of so reactive a metal may not keep the strain whose energy is taken out of the interface energy, and that strain energy is worth about 0.06 J/m², or 2% of the interface energy", "in its cell the two crystals have mixed, so the interface isn't abrupt: the barrier there is that of the mixed layer found, and not of the contact's own crystal and face, and the interface energy includes the heat of that reaction, as far as this thin cell and short search let it go", "the search could add or remove atoms at the chemical potentials given, as if from a reservoir, and the interface energy includes what that gained; had the two crystals been their only source, with pure elements left over, the same cells would give −2.99 J/m², or less if those elements reacted in turn", "in cell 1 the thin contact has sheared, changed its structure or lost its order, as most atoms in its middle have left its crystal's sites, and the interface energy includes what that gained", "the learned potential has this contact's own cell up to 9% from r²SCAN's, so its choice of cells is less sure", "the calculated gap is 0.2 to 0.4 eV narrower than the measured one"]}, "run_times": ["structure search with the learned potential PET-MAD, 3 runs (73 to 107 atoms): 457 to 624 s each on 16 vCPUs (AMD EPYC).", "r²SCAN relaxation in our DFT code (73 atoms): 1,520 s on 16 vCPUs (Intel Xeon).", "r²SCAN single point in our DFT code (73 atoms): 546 s on 16 vCPUs (AMD EPYC).", "r²SCAN relaxation of the bulk contact, strained and unstrained, in our DFT code (1 atoms): 38 s on 4 vCPUs (Intel Xeon)."]}